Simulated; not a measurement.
{"formula": "CaLa3Pd12", "space_group": "P4/mmm", "property": "optical response and colour of a metal", "method": {"name": "r²SCAN", "program": "dft", "known_error": "In our tests on 21 metals, its reflectance near 633 nm missed the measured one by 4 percentage points in the median, but by 19 to 28 in copper, TiN and AuAl₂, and in an earlier test by 38 in VN."}, "notes": ["The spectrum is that of independent particles, without local fields or spin–orbit coupling. The free electrons' damping isn't calculated, but taken as 0.1 eV. The transitions between bands are smeared by 0.1 eV, and their lifetimes, which would smooth peaks and dips, are left out.", "A reflectance is a flat surface's at normal incidence, and the colour is that of its mirror reflection in daylight. They and ε are means over polarisations. The film is free-standing and has that mean ε, and the sunlight is AM1.5G. The sphere is far smaller than the wavelength, and a value for a range is a mean over photon energy.", "r²SCAN misplaces the f levels of La, so the transitions from or to them are unreliable.", "The lowest plasmon is taken as the first energy at which ε₁ rises through zero with an ε₂ under 2, or under 5 if that zero is sharp. The strongest peak of energy loss can lie far higher."], "values": {"unscreened_plasma_energy_of_free_electrons_eV": 3.96, "least_unscreened_plasma_energy_over_polarisations_eV": 3.79, "polarisation_of_plasmon_and_onset": "none, as they are those of the mean ε", "lowest_plasmon_eV": 1.02, "interband_onset_eV": null, "width_of_clear_window_above_plasmon_eV": 0.0, "reflectance_percent": {"450 nm": 47, "550 nm": 49, "633 nm": 47, "650 nm": 46}, "permittivity_at_633_nm": {"ε1": 17, "ε2": 17}, "interband_ε2": {"0.5 eV": 12, "0.75 eV": 3.6, "1 eV": 2.1, "1.25 eV": 2.5, "1.5 eV": 5.6, "2 eV": 17, "3 eV": 17, "5 eV": 11}, "colour_CIELAB": {"L*": 75, "a*": -3, "b*": 1, "C*": 3}, "sunlight_absorbed_by_an_opaque_piece_percent": 54, "daylight_through_a_10_nm_film_percent": 21, "width_of_hyperbolic_range_eV": 0.0, "absorption_of_a_small_sphere_in_water_um2_per_um3": {"400 to 700 nm": 10, "700 to 1350 nm": 5.9}, "mean_interband_ε2_from_800_to_2500_nm": 4.0}, "structure": {"cell": {"a": 4.185, "c": 16.63}, "sites": [["Ca", "1a", 0, 0, 0], ["La", "1b", 0, 0, 0.5], ["La", "2g", 0, 0, 0.2447], ["Pd", "1c", 0.5, 0.5, 0], ["Pd", "1d", 0.5, 0.5, 0.5], ["Pd", "2h", 0.5, 0.5, 0.2484], ["Pd", "4i", 0, 0.5, 0.1216], ["Pd", "4i", 0, 0.5, 0.3738]], "relaxed_in": "r²SCAN", "starting_structure": "a calculated one from the Alexandria database"}, "ground_state": {"method": "r²SCAN", "program": "dft", "energy_above_hull_meV_per_atom": 16, "magnetic_order": "none"}, "notes_on_the_results": {"notes": ["The free electrons' plasma energy is 3.96 eV (4.0 across c and 3.8 along c). With the transitions between bands, the lowest plasmon lies at 1.02 eV, where the mean ε₁ rises through zero and ε₂, with the free electrons' part, is 3.5. With such a loss a zero counts only if its width is under a fifth of its energy, and this one's width is 0.15 eV, which depends on the assumed damping. By axis, the lowest plasmons are: 1.01 eV across c and none under 8 eV (a zero at 1.04 eV is too damped) along c.", "Up to 8 eV, the mean ε₂ of the transitions between bands has a local peak of 22 at 2.4 eV. It is already over 1 at 0.3 eV, the lowest energy that is looked at, so no onset is given. It is over 1 at the plasmon, so no clear window, in which it would stay under 1, opens there.", "Between 0.5 and 5 eV, a small sphere of it in water absorbs with its most prominent peak at 0.95 eV, where its cross-section for each volume is 26 μm² per μm³ and ε is −3.0 + 3.4i for the polarisation that absorbs most. By 5 eV that cross-section has risen further, to 47. The sphere's plasmon needs ε₁ near −3.5 and a small ε₂."]}, "run_times": {"this_property": ["r²SCAN single point with independent-particle optics (16 atoms, 256 k-points, 128-point k-mesh for the optics, 318 bands, k·p interpolation between the k-points): 11 min on 4 vCPUs (Intel Xeon)."]}}